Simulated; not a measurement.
{"formula": "BaZnAsF", "space_group": "P4/nmm", "property": "point defect", "of": {"defect": "K on Ba's site"}, "method": {"name": "r²SCAN supercell at one k-point, searched from several starting structures in PBEsol, relaxed in VASP, given its energies by single points in our DFT code, corrected for its size, and set against HSE06's band edges", "program": "VASP 6.6.1 for the supercells' structures, with our DFT code for their energies, our DFT code for the band edges and the permittivity, and pydefect 0.10.1 for the correction", "known_error": "Twenty-four acceptors' levels were 0.26 eV from measured ones on average, and mostly too deep; formation energies were 0.5 eV off for Schottky and Frenkel pairs, nearly all in halides, and a like calculation of neutral oxygen vacancies was 0.8 eV off. All those tests but the oxygen vacancies' had VASP's energies for the supercells, and not our DFT code's. The cells weren't relaxed again in our DFT code, which would usually change the energies only slightly."}, "notes": ["Charges from +1 to −1 were calculated, in a supercell of 48 atoms whose images lie 9.5 Å apart. There, at one mean-value k-point, away from Γ, VASP relaxed seven defect structures with PBEsol, and then, with r²SCAN, the best at each charge that the defect held. A relaxation stops, often at its first step in the second functional, once it is predicted to gain under 4 meV more in the first or 8 meV in the second, and that gain is counted. One that runs out of steps may have up to 50 meV left. The size correction (after Kumagai and Oba) uses a static permittivity of 13.5 to 17.8 by axis.", "Only the nearest neighbours are listed, so longer bonds may be left out."], "structure": {"origin_choice": 2, "cell": {"a": 4.234, "c": 9.566}, "sites": [["Ba", "2c", 0.25, 0.25, 0.3366], ["Zn", "2a", 0.75, 0.25, 0], ["As", "2c", 0.25, 0.25, 0.8455], ["F", "2b", 0.75, 0.25, 0.5]], "relaxed_in": "r²SCAN", "starting_structure": "a calculated one from the Materials Project"}, "values": {"host_band_gap_eV": 1.01, "stable_charges": [0, -1], "transition_levels": [{"charges": "0/-1", "above_valence_band_eV": 0.04, "below_conduction_band_eV": 0.97, "kind": "shallow acceptor"}], "formation_energy_with_fermi_level_at_valence_band_top_eV": {"0": 0.53, "-1": 0.57}, "formation_energy_with_fermi_level_in_mid_gap_eV": 0.07, "growth_for_these_energies": {"favours_the_defect": "most", "chemical_potentials_from_elements_at_0_K_eV": {"K": -1.32, "Ba": -3.41}, "in_equilibrium_with": ["solid BaF₂ from the Materials Project", "solid ZnAs₂ from the Materials Project", "solid KZn₄As₃ from our own calculations", "solid KZnAs from the Materials Project"]}}, "ground_state": {"method": "r²SCAN", "program": "our DFT code", "energy_above_hull_meV_per_atom": 0, "magnetic_order": "none"}, "notes_on_the_results": {"notes": ["Aligned by the mean electrostatic potential, HSE06's valence-band top lies 0.23 eV below r²SCAN's, and its conduction-band bottom 0.19 eV above r²SCAN's, whose gap is 0.59 eV with the supercell's settings. Unless it is said below, a deep level stays put while those edges move, so its depth changes by that edge's shift.", "The formation energies and levels are from single points in our DFT code with r²SCAN, at the same k-point, on the structures that VASP relaxed: the perfect cell's and the defect's at a charge of −1. The elements' energies are our DFT code's too, as the chemical potentials are. The structures, the spins, the orbitals that decide which states count and the band masses are VASP's. So are r²SCAN's own gap and band edges above.", "The level (0/−1) is shallow: no deeper state of its hole was found by a search that began in PBEsol, and a hydrogen-like model with a calculated band mass of 0.74 free-electron masses binds it by roughly 0.038 eV.", "At a charge of −1, it has 4 F at 2.66 Å and 4 As at 3.52 Å, where Ba had 4 F at 2.63 Å and 4 As at 3.46 Å.", "F₂ is taken as no richer than at 1000 K and 1 bar, and all else is at 0 K. With the Fermi level less than 0.44 eV below the conduction-band bottom its energy is below zero, so it would form until it had pushed the Fermi level back.", "The remaining notes are on the crystal's structure and ground state.", "At its size, the gap in r²SCAN is typically 20 to 40% too narrow, by our tests, and can be under half the real one."]}, "run_times": {"this_property": ["Our DFT code, r²SCAN single point, 3 runs: from 8 s (8 atoms, 64 k-points) to 17 s (48 atoms, 1 k-point, charged cell) on 4 vCPUs, summing to 39 s.", "Our DFT code, HSE06 single point (8 atoms, 147 k-points): 38 s on 16 vCPUs (AMD EPYC).", "Our DFT code, r²SCAN single point with band energies (8 atoms, 147 k-points, bands at 4 k-points): 7 s on 4 vCPUs (AMD EPYC).", "Our DFT code, r²SCAN DFPT Γ-point phonons, permittivity and Born charges with their ground state (8 atoms, 256 k-points, further k-points of its own for the field's response): 78 s on 16 vCPUs (AMD EPYC).", "pydefect, finite-size charge corrections, 6 runs: 2 to 3 s each on 4 vCPUs, summing to 14 s.", "Its runs, timed or not, include those on the perfect crystal, and any on an element, but not those behind its hull of competing phases."]}}